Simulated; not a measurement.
{"formula": "MgCd4O5", "space_group": "I-4", "property": "electric field gradients and quadrupole couplings", "method": {"name": "r²SCAN", "program": "dft", "known_error": "In our tests on 74 crystals, 83 quadrupole couplings of various elements lay typically 10% from the measured ones, and within 25% four times in five, though small ones can be far off."}, "notes": ["The gradients are for atoms at rest. Vzz is the tensor's principal value of largest size. A coupling is the size of eQVzz/h, for the isotope's tabulated quadrupole moment Q (Stone, IAEA, INDC(NDS)-0833, 2021). A site's number counts its element's sites in the structure's order.", "The remaining notes are on the crystal's structure and ground state.", "Another structure of this formula, one from Alexandria in space group I4/m, lies 56 meV per atom below the crystal.", "The gap of an oxide of Zn, Cd, In or tetravalent Sn in r²SCAN is often half the real one."], "structure": {"cell": {"a": 7.829, "c": 4.982}, "sites": [["Mg", "2a", 0, 0, 0], ["Cd", "8g", 0.1029, 0.2948, 0.5019], ["O", "2c", 0, 0.5, 0.25], ["O", "8g", 0.0898, 0.8146, 0.7725]], "relaxed_in": "r²SCAN", "starting_structure": "a calculated one, made by putting other elements into a structure from the Materials Project or the Crystallography Open Database and relaxing it with the learned potential PET-OMat"}, "values": {"sites": {"Mg": {"Vzz_1e21_V_per_m2": 0.055, "asymmetry": 0.0, "Vzz_axis": "along c", "isotope": "25Mg", "quadrupole_coupling_size_MHz": 0.263, "highest_NQR_line_MHz": 0.079}, "Cd": {"Vzz_1e21_V_per_m2": 2.58, "asymmetry": 0.68}, "O1": {"Vzz_1e21_V_per_m2": 0.101, "asymmetry": 0.0, "isotope": "17O", "quadrupole_coupling_size_MHz": 0.062, "highest_NQR_line_MHz": 0.019}, "O2": {"Vzz_1e21_V_per_m2": -2.53, "asymmetry": 0.34, "isotope": "17O", "quadrupole_coupling_size_MHz": 1.57, "highest_NQR_line_MHz": 0.46}}}, "ground_state": {"method": "r²SCAN", "program": "dft", "energy_above_hull_meV_per_atom": 102, "magnetic_order": "none"}, "run_times": {"this_property": ["r²SCAN single point with electric field gradients (10 atoms, 256 k-points): 15 s on 4 vCPUs (AMD EPYC)."]}}